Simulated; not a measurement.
{"formula": "Na2ErYTe4", "space_group": "P2/m", "property": "electric field gradients and quadrupole couplings", "method": {"name": "r²SCAN+rVV10", "program": "our DFT code", "known_error": "In our tests on 74 crystals, 83 quadrupole couplings of various elements lay typically 10% from the measured ones, and within 25% four times in five, though small ones can be far off."}, "notes": ["The gradients are for atoms at rest. Vzz is the tensor's principal value of largest size. A coupling is the size of eQVzz/h, for the isotope's tabulated quadrupole moment Q (Stone, IAEA, INDC(NDS)-0833, 2021). A site's number counts its element's sites in the structure's order.", "Spin–orbit coupling is left out, which can move the gradients at and beside Te. In our tests it moved some heavy elements' by next to nothing, and Bi's in Bi₂Se₃ by over half.", "Any hyperfine field from the 4f moments of Er is left out.", "The remaining notes are on the crystal's structure and ground state.", "Er is calculated as trivalent, with its 4f electrons held in the core, so their moment and levels are left out. Its PAW file is pslibrary's, regenerated with an added f projector that was set by agreement with VASP.", "The gap in r²SCAN+rVV10 is typically 20 to 30% too narrow, by our tests.", "With spin–orbit coupling a gap in r²SCAN+rVV10 is usually too narrow, so it needn't be nearer the real one than the gap without.", "The ground state's values with spin–orbit coupling are our DFT code's without it, plus the changes that VASP finds in r²SCAN, since our DFT code can't add it with our PAW files that hold 4f electrons in the core."], "caution": "Some of these results are doubtful; see the notes after them.", "values": {"sites": {"Na1": {"Vzz_1e21_V_per_m2": -0.054, "asymmetry": 0.07, "Vzz_axis": "at 48° to its shortest bond (to Te)", "isotope": "23Na", "quadrupole_coupling_size_MHz": 0.136, "highest_NQR_line_MHz": 0.068}, "Na2": {"Vzz_1e21_V_per_m2": -0.051, "asymmetry": 0.1, "Vzz_axis": "at 51° to its shortest bond (to Te)", "isotope": "23Na", "quadrupole_coupling_size_MHz": 0.128, "highest_NQR_line_MHz": 0.064}, "Er": {"Vzz_1e21_V_per_m2": null}, "Y": {"Vzz_1e21_V_per_m2": -0.24, "asymmetry": 0.42}, "Te1": {"Vzz_1e21_V_per_m2": 0.59, "asymmetry": 0.81}, "Te2": {"Vzz_1e21_V_per_m2": 0.47, "asymmetry": 0.48}}}, "structure": {"cell": {"a": 7.58, "b": 4.378, "c": 7.843, "beta": 108.79}, "sites": [["Na", "1a", 0, 0, 0], ["Na", "1e", 0.5, 0.5, 0], ["Er", "1f", 0, 0.5, 0.5], ["Y", "1g", 0.5, 0, 0.5], ["Te", "2m", 0.2423, 0, 0.7337], ["Te", "2n", 0.2527, 0.5, 0.2649]], "relaxed_in": "r²SCAN+rVV10", "starting_structure": "a calculated one from the Alexandria database"}, "ground_state": {"method": "r²SCAN+rVV10", "program": "our DFT code", "energy_above_hull_meV_per_atom": 0, "magnetic_order_without_4f_moments": "none"}, "notes_on_the_results": {"notes": ["In 10²¹ V/m², Vzz comes out as −0.82 (asymmetry 0.28) at Er. That isn't given as a value, since the 4f electrons are frozen as a round shell, which leaves out their own gradient.", "Where the asymmetry is near 1, Vzz's sign and axis say little.", "The remaining notes are on the crystal's structure and ground state.", "The ground state's band edges weren't searched for again with spin–orbit coupling, so its gap with that may be too wide."]}, "run_times": {"this_property": ["Our DFT code, r²SCAN+rVV10 single point with electric field gradients (8 atoms, 144 k-points): 26 s on 4 vCPUs (Intel Xeon)."]}}